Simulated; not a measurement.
{"formula": "C5H5AgClN3O3", "space_group": "P2_12_12", "property": "doping limits", "method": {"name": "r²SCAN+rVV10 supercells of the charged native defects, at one k-point, corrected for their size, and set against HSE06's band edges", "program": "VASP 6.6.1, with our DFT code for the band edges and the permittivity, and pydefect 0.10.1 for the correction", "known_error": "Where two crystals' limits differed by 0.75 eV or more, the one with the lower value had reached the higher measured carrier density in 26 of 26 p-type pairs, mostly against three oxides, and 36 of 47 n-type ones, and in wide gaps the limits can be too hopeful by 0.7 eV or more."}, "notes": ["A limit is the Fermi level at which the first of these native defects costs nothing, and says nothing of whether a dopant dissolves or is shallow. The growth may be as rich in Cl as the element is at 0 K, and isn't limited by the hot gas.", "The remaining notes are on the crystal's structure and ground state.", "r²SCAN+rVV10 puts Cu's and Ag's filled d levels too high, so such a compound's gap is typically 0.6 to 1.1 eV too narrow, and can close."], "values": {"host_band_gap_eV": 3.72, "p_type_limit_above_valence_band_eV": null, "n_type_limit_below_conduction_band_eV": null, "growth_for_these_limits": "the only one that competing phases leave", "are_only_lower_bounds": true}, "structure": {"cell": {"a": 7.677, "b": 13.062, "c": 8.171}, "sites": [["Ag", "4c", 0.1007, 0.2337, 0.2965], ["C", "4c", 0.085, 0.6528, 0.009], ["C", "4c", 0.1618, 0.5817, 0.2548], ["C", "4c", 0.1869, 0.5847, 0.9178], ["C", "4c", 0.2238, 0.0101, 0.9927], ["C", "4c", 0.2357, 0.0094, 0.8235], ["O", "4c", 0.1268, 0.3969, 0.5315], ["O", "4c", 0.1245, 0.9058, 0.3423], ["O", "4c", 0.1791, 0.7773, 0.5021], ["N", "4c", 0.0718, 0.6521, 0.1702], ["N", "4c", 0.2061, 0.5954, 0.7494], ["N", "4c", 0.2272, 0.86, 0.4376], ["H", "4c", 0.0949, 0.6162, 0.6902], ["H", "4c", 0.1461, 0.5834, 0.3861], ["H", "4c", 0.1465, 0.9537, 0.0575], ["H", "4c", 0.1678, 0.9517, 0.7526], ["H", "4c", 0.2599, 0.5314, 0.698], ["Cl", "4c", 0.0298, 0.2536, 0.9042]], "relaxed_in": "r²SCAN+rVV10", "starting_structure": "a measured one from the Crystallography Open Database"}, "ground_state": {"method": "r²SCAN+rVV10", "program": "our DFT code", "energy_above_hull_meV_per_atom": 459, "magnetic_order": "none"}, "notes_on_the_results": {"notes": ["The limits are from vacancies of Ag, C, O, N, H and Cl; the vacancies of whole C₅N₂H₅Cl and NO₃ groups; interstitial Ag, C, O, N, H and Cl; the antisites Ag on C, Ag on O, Ag on N, Ag on H, Ag on Cl, C on Ag, C on O, C on N, C on H, C on Cl, O on Ag, O on C, O on N, O on H, O on Cl, N on Ag, N on C, N on O, N on H, N on Cl, H on Ag, H on C, H on O, H on N, H on Cl, Cl on Ag, Cl on C, Cl on O, Cl on N and Cl on H. Of the sites of C and H, only three each were calculated. Net charges are in brackets, with any spin. The elements' usual charges are no guide here, so each is taken with its electrons paired at growing charges of both signs, up to one that is too great for it, and beyond 4 only as far as its ions' full charges lead. Unpaired electrons are tried where one of those states has a level for them. A listed state needn't be the defect's stable one anywhere in the gap, and at a high charge may include carriers that the host traps beside it. A defect that rebuilds its bonds in a way that wasn't calculated may cost less, which would make a limit too hopeful. No group was calculated as an interstitial. The supercell has 144 atoms, and its images lie 11.2 Å apart. There, at one mean-value k-point, away from Γ, VASP relaxed 763 defect structures with PBEsol, and then, with r²SCAN+rVV10, each defect's best at each charge that it held. A relaxation stops, often at its first step in the second functional, once it is predicted to gain under 4 meV more in the first or 8 meV in the second, and that gain is counted. One that runs out of steps may have up to 50 meV left. The size correction (after Kumagai and Oba) uses a static permittivity taken as 4.1 to 4.6 by axis. In our DFT code's perturbation theory with r²SCAN a polar vibration is too near zero in frequency to fix the permittivity, and that vibration is taken as real and very soft.", "Aligned by the mean electrostatic potential, HSE06's valence-band top lies 0.61 eV below r²SCAN+rVV10's, and its conduction-band bottom 0.43 eV above r²SCAN+rVV10's, whose gap is 2.68 eV with the supercell's settings. HSE06 can make a gap this wide too narrow, and both limits too hopeful. In our tests the limits were up to 0.7 eV too hopeful in main-group oxides and nitrides, and the gaps fell shortest in salts, while those of titanates and a tantalate were about right. The chemical potentials are bounded by the crystal's competing phases, calculated in our DFT code with r²SCAN+rVV10 at 0 K, and by H₂, N₂ and O₂ at 1000 K and 1 bar, with free energies from CODATA and the NIST-JANAF tables. Any lower form of its own formula is ignored. These energies put the crystal 459 meV per atom above its competing phases of other formulas, so it is taken as level with them, which narrows the chemical potentials' range or fixes them. No growth is in equilibrium with so unstable a crystal. Its own atoms' chemical potentials are on average 0.46 eV higher than those that are used, and one element's may be many times that, which could shift a limit either way.", "p-type limit: not settled, since a calculation gave no energy for the Cl vacancy (+), C on Ag (+), C on Ag (3+) and N on Ag (2+), which might pin first. The structures that did settle put it at 4.29 eV or more, counted from the valence-band top into the gap. With the Fermi level at that value, the NO₃ vacancy (+) costs nothing. This is with chemical potentials, counted from the elements at 0 K, of 0.00 eV for Ag, 0.00 eV for C, −2.08 eV for O, −0.06 eV for N, −0.71 eV for H and −1.35 eV for Cl, in equilibrium with elemental Ag, elemental C, solid AgCl from the Materials Project, solid CO₂ from the Materials Project, solid NH₄Cl from the Materials Project and solid C₃H₃O₃N₃ from the Materials Project. By these energies the crystal can't form from H₂, N₂ and O₂ at 1000 K and 1 bar (−0.71 eV for H, −1.03 eV for N and −1.10 eV for O).", "In that growth, with the Fermi level at the valence-band top, the formation energies, in the order in which the donors would pin it, are −4.29 eV for the NO₃ vacancy (+), −3.10 eV for C on N (+), −1.29 eV for the O vacancy (+, spin 1/2), −1.04 eV for N on C (+), −1.02 eV for H on O (+), −0.94 eV for Ag on O (+), −0.26 eV for interstitial H (+), −0.11 eV for interstitial Ag (+), −0.08 eV for O on N (+), −0.06 eV for O on Cl (+), 0.18 eV for Cl on O (+), 0.37 eV for N on O (+), 1.20 eV for O on C (2+), 0.74 eV for H on C (+), 0.81 eV for C on H (+), 1.03 eV for Ag on H (+, spin 1/2), 1.06 eV for the N vacancy (+), 2.17 eV for N on H (2+), 1.30 eV for O on C (+, spin 1/2), 1.33 eV for the H vacancy (+), 3.15 eV for interstitial C (2+), 1.60 eV for O on H (+), 1.84 eV for Ag on C (+), 2.40 eV for interstitial N (+), 2.51 eV for N on H (+, spin 1/2), 2.81 eV for interstitial C (+, spin 1/2) and 3.41 eV for C on Cl (+). Where a defect costs more at a greater charge, by these energies it never takes that charge with the Fermi level in the gap. For a lower form of the N vacancy (+), a lower form of the H vacancy (+), interstitial Cl (+), a lower form of Ag on C (+), Ag on N (2+), a lower form of C on H (+), a lower form of H on C (+), Cl on C (+) and Cl on N (2+) there is only a rough estimate from PBEsol, by which each would pin the Fermi level later. Around the NO₃ vacancy (+), its 3 nearest H (at first 2.47 to 2.95 Å away) move about 0.05 Å outwards, and its nearest Ag (at first 3.00 Å away) moves about 0.25 Å outwards, counted from where the group's middle was.", "n-type limit: not settled, since a calculation gave no energy for the Ag vacancy (3−), the C₅N₂H₅Cl vacancy (2−), the C₅N₂H₅Cl vacancy (4−), the C₅N₂H₅Cl vacancy (6−), the C₅N₂H₅Cl vacancy (8−), Ag on N (2−), C on Ag (3−), C on Cl (3−), O on Ag (3−), N on Ag (2−) and N on Cl (2−), which might pin first. The structures that did settle put it at 4.67 eV or more, counted from the conduction-band bottom into the gap. With the Fermi level at that value, C on N (−) costs nothing. This is in the same growth.", "In that growth, with the Fermi level at the conduction-band bottom, the formation energies, in the order in which the acceptors would pin it, are −4.67 eV for C on N (−), −2.26 eV for Cl on O (−), −1.70 eV for O on Cl (−), −1.55 eV for the Ag vacancy (−), −1.32 eV for interstitial Cl (−), −1.22 eV for O on H (−), −1.93 eV for the C vacancy (2−), −0.86 eV for N on C (−), −0.77 eV for H on C (−), −0.72 eV for N on O (−), −0.34 eV for the H vacancy (−), −0.27 eV for Ag on C (−), −0.22 eV for C on H (−), −0.17 eV for Ag on C (2−, spin 1/2), −0.08 eV for H on Ag (−, spin 1/2), 0.05 eV for H on O (−), 0.45 eV for O on C (2−), 0.34 eV for O on Ag (−), 0.35 eV for O on C (−, spin 1/2), 0.39 eV for interstitial N (−), 0.39 eV for interstitial H (−), 0.94 eV for interstitial O (2−), 0.50 eV for Cl on C (−), 0.56 eV for Ag on O (−), 0.76 eV for the Cl vacancy (−), 0.79 eV for the N vacancy (−), 0.93 eV for O on N (−), 0.96 eV for interstitial O (−, spin 1/2), 2.55 eV for Ag on Cl (2−), 3.87 eV for interstitial N (3−), 1.30 eV for Ag on Cl (−, spin 1/2), 2.72 eV for H on N (2−), 2.83 eV for Ag on H (2−), 2.86 eV for N on H (2−), 2.92 eV for interstitial C (2−), 3.06 eV for interstitial N (2−, spin 1/2), 1.57 eV for interstitial Ag (−), 3.29 eV for C on H (2−, spin 1/2), 2.30 eV for N on H (−, spin 1/2), 2.32 eV for interstitial C (−, spin 1/2), 2.35 eV for H on N (−, spin 1/2), 3.02 eV for C on Ag (−) and 3.25 eV for C on Cl (−). Where a defect costs more at a greater charge, by these energies it never takes that charge with the Fermi level in the gap. For a lower form of interstitial Ag (−), a lower form of interstitial C (2−), Ag on C (3−), Ag on N (4−), C on O (2−), O on N (3−), a lower form of N on C (−), a lower form of N on H (2−), a lower form of H on O (−), a lower form of H on N (2−), Cl on Ag (2−), a lower form of Cl on C (−) and Cl on N (2−) there is only a rough estimate from PBEsol, by which each would pin the Fermi level later. C on N (−) has 3 O at 1.30 Å, where N had 3 O at 1.25 Å.", "The Ag vacancy (+), the C vacancy (2+), the C vacancy (+), the O vacancy (2+), the N vacancy (3+), the N vacancy (2+), the H vacancy (3+), the H vacancy (2+), the Cl vacancy (3+), the Cl vacancy (2+), the C₅N₂H₅Cl vacancy (2+), the C₅N₂H₅Cl vacancy (+), the NO₃ vacancy (3+), the NO₃ vacancy (2+), interstitial Ag (3+), interstitial Ag (2+), interstitial C (4+), interstitial C (3+), interstitial O (2+), interstitial O (+), interstitial N (3+), interstitial N (2+), interstitial H (3+), interstitial H (2+), interstitial Cl (3+), interstitial Cl (2+), Ag on C (3+), Ag on C (2+), Ag on O (3+), Ag on O (2+), Ag on N (4+), Ag on N (3+), Ag on H (2+), Ag on Cl (2+), Ag on Cl (+), C on O (2+), C on O (+), C on N (3+), C on N (2+), C on H (3+), C on H (2+), C on Cl (3+), C on Cl (2+), O on Ag (+), O on C (4+), O on C (3+), O on N (3+), O on N (2+), O on H (3+), O on H (2+), O on Cl (3+), O on Cl (2+), N on Ag (4+), N on C (3+), N on C (2+), N on O (3+), N on O (2+), N on H (4+), N on H (3+), N on Cl (2+), N on Cl (+), H on Ag (2+), H on Ag (+), H on C (3+), H on C (2+), H on O (3+), H on O (2+), H on N (2+), H on N (+), H on Cl (2+), H on Cl (+), Cl on Ag (2+), Cl on Ag (+), Cl on C (3+), Cl on C (2+), Cl on O (3+), Cl on O (2+), Cl on N (4+), Cl on N (3+), Cl on H (2+) and Cl on H (+) are left out, since each doesn't hold that charge here, and takes electrons from the valence band or from distant atoms. The C vacancy (4−), the C vacancy (3−), the O vacancy (2−), the O vacancy (−), the N vacancy (3−), the N vacancy (2−), the H vacancy (3−), the H vacancy (2−), the Cl vacancy (3−), the Cl vacancy (2−), the NO₃ vacancy (−), interstitial Ag (3−), interstitial Ag (2−), interstitial C (4−), interstitial C (3−), interstitial O (4−), interstitial O (3−), interstitial H (3−), interstitial H (2−), interstitial Cl (3−), interstitial Cl (2−), Ag on O (3−), Ag on O (2−), Ag on H (4−), Ag on H (3−), Ag on Cl (4−), Ag on Cl (3−), C on O (4−), C on O (3−), C on N (3−), C on N (2−), C on H (3−), O on C (4−), O on C (3−), O on N (5−), O on N (4−), O on H (3−), O on H (2−), O on Cl (3−), O on Cl (2−), N on Ag (4−), N on C (3−), N on C (2−), N on O (3−), N on O (2−), N on H (4−), N on H (3−), N on Cl (4−), N on Cl (3−), H on Ag (2−), H on C (3−), H on C (2−), H on O (3−), H on O (2−), H on N (4−), H on N (3−), H on Cl (2−), H on Cl (−), Cl on Ag (4−), Cl on C (3−), Cl on O (3−), Cl on O (2−), Cl on N (4−), Cl on N (3−), Cl on H (2−) and Cl on H (−) are left out, since each doesn't hold that charge here, and gives electrons to the conduction band or to distant atoms. N on Ag (3+), the C vacancy (−), Ag on H (−), C on Cl (2−), N on Ag (3−), Cl on Ag (3−) and Cl on C (2−) are left out, since each gave no energy, so a limit may in truth lie deeper in the gap. Whether a defect holds a charge was tested only in PBEsol or r²SCAN, so a state that is left out might be held with the Fermi level between r²SCAN's band edge and HSE06's. One of the runs for each of the C vacancy (2+), the N vacancy (+), the H vacancy (+), interstitial Ag (3+), interstitial C (2+), interstitial C (4+), interstitial O (2+), interstitial N (+), interstitial N (3+), interstitial H (+), interstitial H (3+), interstitial Cl (+), interstitial Cl (3+), Ag on C (+), Ag on N (2+), Ag on N (4+), C on H (+), C on Cl (+), O on C (2+), O on C (4+), O on N (+), O on N (3+), O on H (+), O on Cl (+), N on Ag (4+), N on O (+), N on H (2+), N on H (4+), H on Ag (2+), H on C (+), H on C (3+), H on N (2+), Cl on C (+), Cl on C (3+), Cl on N (2+), Cl on N (4+), the C vacancy (4−), the O vacancy (2−), the N vacancy (3−), interstitial Ag (3−), interstitial C (2−), Ag on C (−), Ag on C (3−), Ag on O (−), Ag on O (3−), Ag on N (4−), Ag on H (2−), C on O (2−), C on O (4−), C on H (3−), O on C (2−), O on C (4−), O on N (−), O on N (3−), O on N (5−), O on H (3−), N on Ag (4−), N on C (3−), N on H (2−), N on H (4−), H on Ag (2−), H on C (3−), H on O (−), H on N (2−), H on N (4−), Cl on C (−), Cl on C (3−), Cl on O (−), Cl on O (3−), Cl on N (2−), Cl on N (4−) and Cl on H (2−) gave no usable energy, so a cheaper form may have been missed. A hole or an electron in a wide orbital that is made of a band's own states is taken to move with that band's edge from r²SCAN to HSE06. The formation energies above include that change, which is 1.22 eV for O on H (+), 0.61 eV for N on H (+, spin 1/2), 0.86 eV for Ag on H (2−), 0.86 eV for Ag on Cl (2−) and 0.43 eV for H on Ag (−, spin 1/2).", "The remaining notes are on the crystal's structure and ground state.", "Its volume ends 5% smaller than in the measured structure from which it began. The calculation leaves out thermal and zero-point expansion."]}, "run_times": {"this_property": ["Our DFT code, r²SCAN single point, 2 runs (72 atoms): 15 s (18 k-points) and 33 s (75 k-points) on 16 vCPUs (AMD EPYC).", "Our DFT code, r²SCAN single point with band energies, 4 runs (72 atoms): from 19 s (18 k-points, bands at 7 k-points) to 28 s (18 k-points, bands at 20 k-points) on 16 vCPUs (AMD EPYC), summing to 1.7 min.", "Our DFT code, HSE06 single point with band energies (72 atoms, 8 k-points, bands at 3 k-points): 4.2 min on 32 vCPUs (AMD EPYC).", "Our DFT code, r²SCAN DFPT Γ-point phonons, permittivity and Born charges with their ground state (72 atoms, 18 k-points, further k-points of its own for the field's response): 9.2 min on 16 vCPUs (AMD EPYC).", "pydefect, finite-size charge corrections, 660 runs: 2 to 7 s each on 4 vCPUs, summing to 32 min.", "Our DFT code, r²SCAN DFPT permittivity and Born charges with their ground state (72 atoms, 18 k-points, further k-points of its own for the field's response): 70 s on 16 vCPUs (Intel Xeon).", "Our DFT code, RPA@r²SCAN dielectric matrix at one q-point with its ground state (72 atoms, 1 k-point, 3,418 empty bands, 100 eV screening cutoff): 5.3 min on 16 vCPUs (Intel Xeon).", "Our DFT code, DD-RSH-CAM single point (72 atoms, 8 k-points): 4.8 min on 32 vCPUs (Intel Xeon).", "Our DFT code, DD-RSH-CAM's screened stand-in single point with band energies (72 atoms, 8 k-points, bands at 2 k-points): 6.4 min on 32 vCPUs (Intel Xeon).", "Its runs, timed or not, include those on the perfect crystal, and any on an element, but not those behind its hull of competing phases."]}}